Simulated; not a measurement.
{"formula": "BaLa3Ag4", "space_group": "P4/mmm", "property": "relaxed structure and formation energy", "method": {"name": "r²SCAN", "program": "dft", "known_error": "On alloys and other crystals with few anions or none in our tests, it missed measured formation enthalpies by 0.05 eV per atom and volumes by 1.5% on average. Its competing phases and elements may have used any of our builds. Put on one zero, their energies agreed within 0.13 meV per atom in nine of ten, but about one magnetic run in fifty ended in another state."}, "notes": ["A learned potential took the relaxation's first steps, and DFT finished it. No distortion of lower symmetry was looked for, except any that an order of spins or orbitals brings, so the crystal may be unstable against one.", "The hull is built from a list of measured and predicted phases of these elements, in the same method. Most of those were relaxed by a learned potential and then loosely by DFT, which in a few left the potential's cell as it was.", "In our tests the cohesive energies of 22 transition metals missed by 0.4 eV per atom on average, and a compound carries its elements' errors in proportion.", "The states at the Fermi level are averaged over about 0.1 eV.", "A label such as La1 counts that element's sites, in the structure's order.", "The formation energy is relative to bcc Ba, double hcp La and fcc Ag.", "Our list of phases has no other structure of this formula, so none was compared."], "values": {"formation_energy_eV_per_atom": -0.223, "energy_above_hull_meV_per_atom": 45, "cohesive_energy_eV_per_atom": 3.39, "band_gap_eV": 0.0, "states_at_fermi_level_per_eV_per_atom": 0.77, "unenhanced_sommerfeld_coefficient_mJ_per_K2_per_mol_of_atoms": 1.81, "density_g_per_cm3": 7.05, "volume_Å3_per_atom": 29.03, "magnetic_order": "none", "dimensions_of_bonding": 3, "is_polar": false, "nearest_neighbours_Å": {"La–Ag": 3.26, "Ba–Ag": 3.45}, "neighbours": {"Ba": "8 Ag at 3.45 Å and 6 La (2 at 3.85 and 4 at 3.88 Å)", "La1": "8 Ag at 3.26 Å, 2 Ba at 3.85 Å and 4 La at 3.88 Å", "La2": "8 Ag at 3.45 Å, 2 La at 3.85 Å and 4 Ba at 3.88 Å", "La3": "8 Ag at 3.26 Å and 6 La (2 at 3.85 and 4 at 3.88 Å)", "Ag": "6 La (4 at 3.26 and 2 at 3.45 Å), 2 Ba at 3.45 Å and 1 Ag at 3.51 Å"}, "lowest_mixture_of_other_formulas": [{"formula": "LaAg", "space_group": "Pnma", "share_of_atoms": 0.75, "formation_energy_eV_per_atom": -0.268, "structure_is_by_analogy": true}, {"formula": "BaAg", "space_group": "Pnma", "share_of_atoms": 0.25, "formation_energy_eV_per_atom": -0.267, "structure_is_from": "the Materials Project"}], "energy_above_that_mixture_meV_per_atom": 45}, "structure": {"cell": {"a": 5.494, "c": 7.694}, "sites": [["Ba", "1a", 0, 0, 0], ["La", "1b", 0, 0, 0.5], ["La", "1c", 0.5, 0.5, 0], ["La", "1d", 0.5, 0.5, 0.5], ["Ag", "4i", 0, 0.5, 0.2718]], "relaxed_in": "r²SCAN", "before_relaxation": {"source": "a calculated one from the Alexandria database", "space_group": "P4/mmm", "cell": {"a": 5.531, "c": 7.708}, "sites": [["Ba", "1a", 0, 0, 0], ["La", "1b", 0, 0, 0.5], ["La", "1c", 0.5, 0.5, 0], ["La", "1d", 0.5, 0.5, 0.5], ["Ag", "4i", 0, 0.5, 0.2717]]}}, "notes_on_the_results": {"notes": ["No lower state came from starting with parallel or opposed spins."]}, "run_times": {"relaxation_and_ground_state": ["The learned potential PET-MAD, first guess at the structure, which DFT may not use (8 atoms): 10 s on 4 vCPUs (AMD EPYC).", "r²SCAN single point, 9 runs (8 atoms): from 9 s (192 k-points, light settings) to 16 s (392 k-points) on 4 vCPUs (AMD EPYC), summing to 1.9 min.", "r²SCAN single point, 4 runs (16 atoms, spin-polarised, light settings): from 13 s (96 k-points) to 21 s (100 k-points) on 16 vCPUs (AMD EPYC), summing to 69 s.", "r²SCAN relaxation (8 atoms, 245 k-points, 4 steps): 11 s on 16 vCPUs (AMD EPYC).", "r²SCAN single point with band energies (8 atoms, 245 k-points, bands at 100 k-points): 12 s on 16 vCPUs (AMD EPYC).", "Together these used 33 vCPU-minutes."]}}